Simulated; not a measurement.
{"formula": "Y2Rh2Zn15", "space_group": "R-3m", "property": "relaxed structure and formation energy", "method": {"name": "r²SCAN", "program": "dft", "known_error": "On alloys and other crystals with few anions or none in our tests, it missed measured formation enthalpies by 0.05 eV per atom and volumes by 1.5% on average. Its competing phases and elements may have used any of our builds. Put on one zero, their energies agreed within 0.13 meV per atom in nine of ten, but about one magnetic run in fifty ended in another state."}, "notes": ["A learned potential took the relaxation's first steps, and DFT finished it. No distortion of lower symmetry was looked for, except any that an order of spins or orbitals brings, so the crystal may be unstable against one.", "The hull is built from a list of measured and predicted phases of these elements, in the same method. Most of those were relaxed by a learned potential and then loosely by DFT, which in a few left the potential's cell as it was.", "In our tests the cohesive energies of 22 transition metals missed by 0.4 eV per atom on average, and a compound carries its elements' errors in proportion.", "The states at the Fermi level are averaged over about 0.1 eV.", "A label such as Zn1 counts that element's sites, in the structure's order.", "The formation energy is relative to hcp Y (ferromagnetic in r²SCAN, unlike the real metal; the moments lower that metal by about 40 meV per Y atom), fcc Rh and hcp Zn.", "Our list of phases has no other structure of this formula, so none was compared."], "structure": {"cell": {"a": 8.889, "c": 12.808}, "sites": [["Y", "6c", 0, 0, 0.3325], ["Rh", "6c", 0, 0, 0.1093], ["Zn", "9d", 0.5, 0, 0.5], ["Zn", "18f", 0.2834, 0, 0], ["Zn", "18h", 0.1653, 0.8347, 0.4842]], "relaxed_in": "r²SCAN", "before_relaxation": {"source": "a calculated one from the Alexandria database", "space_group": "R-3m", "cell": {"a": 8.989, "c": 13.003}, "sites": [["Y", "6c", 0, 0, 0.3323], ["Rh", "6c", 0, 0, 0.11], ["Zn", "9d", 0.5, 0, 0.5], ["Zn", "18f", 0.2839, 0, 0], ["Zn", "18h", 0.1652, 0.8348, 0.4825]]}}, "values": {"formation_energy_eV_per_atom": -0.353, "energy_above_hull_meV_per_atom": 30, "cohesive_energy_eV_per_atom": 2.52, "band_gap_eV": 0.0, "states_at_fermi_level_per_eV_per_atom": 0.27, "unenhanced_sommerfeld_coefficient_mJ_per_K2_per_mol_of_atoms": 0.65, "density_g_per_cm3": 7.76, "volume_Å3_per_atom": 15.38, "magnetic_order": "none", "dimensions_of_bonding": 3, "is_polar": false, "nearest_neighbours_Å": {"Zn–Zn": 2.51, "Rh–Zn": 2.67, "Y–Rh": 2.86}, "neighbours": {"Y": "1 Rh at 2.86 Å and 18 Zn at 3.20 to 3.46 Å", "Rh": "12 Zn (3 at 2.67, 3 at 2.75 and 6 at 2.88 Å), 1 Rh at 2.80 Å and 1 Y at 2.86 Å", "Zn1": "8 Zn (4 at 2.51 and 4 at 2.58 Å), 2 Rh at 2.67 Å and 2 Y at 3.33 Å [icosahedron]", "Zn2": "8 Zn at 2.51 to 2.73 Å, 2 Rh at 2.88 Å and 2 Y at 3.21 Å [distorted icosahedron]", "Zn3": "8 Zn (4 at 2.58, 2 at 2.69 and 2 at 2.73 Å), 1 Rh at 2.75 Å and 3 Y (1 at 3.20, 1 at 3.22 and 1 at 3.46 Å)"}, "lowest_mixture_of_other_formulas": [{"formula": "Y2Zn17", "space_group": "R-3m", "share_of_atoms": 0.467, "formation_energy_eV_per_atom": -0.283, "structure_is_from": "the Materials Project"}, {"formula": "YRhZn4", "space_group": "F-43m", "share_of_atoms": 0.337, "formation_energy_eV_per_atom": -0.519, "structure_is_from": "Alexandria"}, {"formula": "RhZn3", "space_group": "I4/mmm", "share_of_atoms": 0.197, "formation_energy_eV_per_atom": -0.386, "structure_is_from": "Alexandria"}], "energy_above_that_mixture_meV_per_atom": 30}, "notes_on_the_results": {"notes": ["No lower state came from starting with parallel or opposed spins.", "Its electrons could fill whole bands, but these overlap the next by at least 0.84 eV."]}, "run_times": {"relaxation_and_ground_state": ["The learned potential PET-MAD, first guess at the structure, which DFT may not use (19 atoms): 12 s on 4 vCPUs (AMD EPYC).", "r²SCAN single point, 3 runs (19 atoms): from 22 s (128 k-points, light settings) to 35 s (32 k-points, spin-polarised) on 4 vCPUs (Intel Xeon), summing to 81 s.", "r²SCAN single point, 8 runs: from 7 s (19 atoms, 112 k-points, spin-polarised, light settings) to 45 s (38 atoms, 64 k-points, spin-polarised, light settings) on 16 vCPUs, summing to 2.8 min.", "r²SCAN relaxation (19 atoms, 175 k-points, 5 steps): 16 s on 16 vCPUs (Intel Xeon).", "r²SCAN single point with band energies (19 atoms, 175 k-points, bands at 98 k-points): 21 s on 16 vCPUs (Intel Xeon).", "Together these used 61 vCPU-minutes."]}}